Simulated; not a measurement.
{"formula": "IrPd2Zn8", "space_group": "Immm", "property": "orbital make-up of the electronic states", "method": {"name": "r²SCAN, with Löwdin's projections of the states", "program": "our DFT code", "known_error": "In our tests on 61 crystals, our DFT code and VASP agreed within 0.05 eV on a centre and 1 point on a share nine times in ten, but another choice of orbitals often changes a share by 10 to 60% of itself, and typically moves a centre by 0.1 eV, or by 0.3 for an early metal's d and 0.7 for a metal's p."}, "notes": ["Our DFT code projects the states on free atoms' orbitals, made orthogonal by Löwdin's method, and our own script averages over energy, so counts and shares are approximate.", "A shell's centre is the mean energy of the middle 80% of its filled states, over all its element's atoms, and its marks are the means around their 10% and 90% points. Its count includes its share of the bonds, so a formally empty shell has one too.", "In our tests against measurement (in arXiv:1505.05245 and arXiv:2007.11150), r²SCAN put the d states of Zn and Cd 1.6 to 3.2 eV too high.", "Energies are from the Fermi level, and states are counted down to −12 eV, or −17 for Zn 3d. A shell may have gaps between its marks, so its centre is a mean and needn't be a level. Weight in a distant band can pull a mark far out, and the centre too.", "Densities of states are of both spins, and are converged to about 5%, except beside narrow peaks and in dips. Those at the Fermi level are averaged over about 0.1 eV, so beside a steep edge they take in its tail.", "These states are calculated without spin–orbit coupling, which would split Ir 5d."], "caution": "Some of these results are doubtful; see the notes after them.", "values": {"filled_shells": {"Ir 5d": {"electrons_per_atom": 8.6, "centre_eV": -2.73, "lower_mark_eV": -5.7, "upper_mark_eV": -1.2}, "Pd 4d": {"electrons_per_atom": 9.6, "centre_eV": -3.52, "lower_mark_eV": -5.7, "upper_mark_eV": -2.3}, "Zn 3d": {"electrons_per_atom": 10.0, "centre_eV": -7.57, "lower_mark_eV": -8.2, "upper_mark_eV": -6.9}}, "states_at_the_fermi_level_per_eV_per_atom": 0.3, "mean_states_per_eV_per_atom_in_ranges_from_the_fermi_level": {"−1.5 to 0 eV": 0.32, "−0.3 to 0 eV": 0.31, "0 to 0.3 eV": 0.25, "0 to 1.5 eV": 0.24}, "shares_at_the_fermi_level_percent": {"Ir 5d": 16, "Pd 4d": 9, "Zn 3d": 2, "the rest": 73}, "states_at_the_fermi_level_per_eV_per_atom_of_its_element": {"Ir 5d": 0.53, "Pd 4d": 0.15, "Zn 3d": 0.007}}, "structure": {"cell": {"a": 4.111, "b": 6.65, "c": 11.494}, "sites": [["Ir", "2a", 0, 0, 0], ["Pd", "4i", 0, 0, 0.2941], ["Zn", "4h", 0, 0.1977, 0.5], ["Zn", "4j", 0.5, 0, 0.1487], ["Zn", "8l", 0, 0.2942, 0.1432]], "relaxed_in": "r²SCAN", "starting_structure": "a calculated one from the Alexandria database"}, "ground_state": {"method": "r²SCAN", "program": "our DFT code", "energy_above_hull_meV_per_atom": 26, "magnetic_order": "none"}, "notes_on_the_results": {"notes": ["Within 1.5 eV of the Fermi level the density of states, per eV and atom and averaged over about 0.1 eV, is highest (0.38) at the lower end of that range. Within 1.5 eV of the Fermi level it is lowest (0.21) at +0.40 eV.", "The rest of the states lies in shells that aren't named, such as most elements' outer s, or in no orbital, as between the atoms. At the Fermi level it is so large that the named shells are a poor description. Most metals' empty p shells aren't projected on, so their neighbours' counts and shares take in part of that weight."]}, "run_times": {"this_property": ["Our DFT code, r²SCAN single point with density of states (11 atoms, 9×9×9 k-mesh, 17×17×17 k-mesh for the density of states): 63 s on 16 vCPUs (AMD EPYC)."]}}